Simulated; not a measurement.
{"formula": "SrLa4Co2", "space_group": "P-1", "property": "a calculation that gave no result", "of": {"calculation": "the spins' linear response", "settings": {"transition": "Néel", "functional": "r2SCAN"}}, "method": {"name": "the spins' linear response, for the crystal as relaxed in r²SCAN", "program": "dft"}, "notes": ["The remaining notes are on the crystal's structure and ground state.", "r²SCAN puts the magnetic metals Cr, Fe and Co too low in energy beside many of their compounds, so one that has been made can seem unstable, most of all where that element is among its competing phases."], "caution": "The crystal's structure or ground state is in some doubt; see the notes after the results.", "structure": {"cell": {"a": 4.064, "b": 5.891, "c": 10.314, "alpha": 79.35, "beta": 82.82, "gamma": 86.96}, "sites": [["Sr", "1a", 0, 0, 0], ["La", "2i", 0.1614, 0.1325, 0.6128], ["La", "2i", 0.4132, 0.4388, 0.2719], ["Co", "2i", 0.2259, 0.6458, 0.544]], "relaxed_in": "r²SCAN", "starting_structure": "a calculated one from the Alexandria database"}, "ground_state": {"method": "r²SCAN", "program": "dft", "energy_above_hull_meV_per_atom": 102, "magnetic_order": "antiferromagnetic"}, "notes_on_the_results": {"notes": ["The calculation in r²SCAN gave no ordering temperature. The response couldn't be completed, as happens where a moment dies on the finer mesh or the state is unstable, so there are no values.", "The remaining notes are on the crystal's structure and ground state.", "The crystal's relaxation began in space group C2/m with 7 atoms in the primitive cell, and didn't keep that symmetry.", "DFT often gives a metal weak moments that the real one lacks, so this one's may not be real.", "Against the structure on which the magnetic orders were first compared, the lowest one's relaxation strains the crystal by up to 18.5% and shifts atoms by up to 0.91 Å."]}, "run_times": {"this_calculation": ["r²SCAN single point (14 atoms, 48 k-points, spin-polarised, light settings): 40 s on 16 vCPUs (AMD EPYC).", "r²SCAN single point with exchange couplings, stopped by an error (14 atoms, 196 k-points, spin-polarised): 6.1 min on 32 vCPUs (AMD EPYC).", "Together these used 3.4 vCPU-hours."]}}